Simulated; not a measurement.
{"fragment": "Ru(Me-amd)2(CO)2", "formula": "RuC10H18N4O2", "abbreviations": {"Me-amd": "N,N'-dimethylacetamidinate, C4H9N2"}, "face": "Ru(10-11)", "about": "Part of a network of reactions for the thermal atomic layer deposition of Ru on itself. The slab was cut from the crystal at rev-vdW-DF2's lattice (a = 2.711, c = 4.276 Å), and is 6.5 Å thick, with its lowest 50% of atoms held. In rev-vdW-DF2 its surface energy is 10% above that of the lowest face that was tried, (0001). In rev-vdW-DF2's tests of this slab with Cl, CO and an adatom, a finer k-mesh than the energies' moved an energy of adsorption by up to 0.02 eV (1.0%), a wider cell (where the site was the same) by 0.008 eV (0.4%), and more held layers by 0.09 eV (4.8%), where the percentages are of those energies' mean size.", "method": "Plane-wave PAW DFT. rev-vdW-DF2 made the structures and vibrations, from starts that learned potentials proposed, and r²SCAN+rVV10, optB88-vdW and RPBE are single points on those structures. optB88-vdW is close kin to rev-vdW-DF2, so their agreement shows little, and RPBE has no dispersion, so it binds large fragments too weakly. A star marks what is adsorbed. Each fragment is alone in its cell on a clean face, where a film that grows is crowded and rough. Energies are electronic, with no zero-point energy unless they say so. The slab is Ru96, with its lowest 48 atoms held, in a cell of 1.59 nm² by 25 Å, with a dipole correction. Its k-mesh is 2×2 shifted for structures and 2×2 shifted for energies, which are extrapolated from a Gaussian smearing of 0.2 eV. Each energy had a search for lower electronic states. rev-vdW-DF2's also tested for a magnet, and the other methods have spin only where it found one. Free molecules and solids were relaxed in rev-vdW-DF2 too, in cells and meshes of their own, and each method has one cutoff for them and the slab. Atoms count as bonded within 1.22 times the sum of their covalent radii plus 0.1 Å, and hollows of different stacking aren't told apart. Wavenumbers are with the slab held still, so by the reduced mass the stretch of a bond to one of its atoms is too low, by up to about half where that atom is much the lighter.", "search": "The learned potential PET-MAD relaxed 112 starts, which were made by bringing the free molecule down onto the face, and as that could put its centre on the slab, 24 more that were docked. It then tried 96 changes to the lowest. Another learned potential relaxed 144 more starts. DFT relaxed 4 of the proposed structures.", "known_errors": ["Against 9 binding energies of H, O and small molecules on Ru, Rh and Ir, derived from measurements, the mean absolute error was 0.33 eV (29% of the mean size) in rev-vdW-DF2, 0.49 (43%) in r²SCAN+rVV10, 0.33 (29%) in optB88-vdW and 0.29 (25%) in RPBE. In rev-vdW-DF2, all of them were too strong. RPBE's error is mostly that of NH₃ and two alkanes, which it binds too weakly or not at all. In rev-vdW-DF2, 7 differences between them of over 0.2 eV (0.61 on average) were 25% off, and 100% had the right sign. So rev-vdW-DF2 missed our pass mark (0.2 eV and 25%, with differences under 50% off and 85% right in sign). Trends between faces are barely tested. No measured case had a halogen, a precursor or a large ligand, or was on Mo or a compound.", "In all 26 whole reactions that were checked against tabulated enthalpies (of metal halides, carbonyls and RuO₄), all four methods put the way from the gaseous precursor to the film too far uphill, by a mean 1.6 to 1.9 eV a molecule (47% to 57% of the mean size). Their spread doesn't show this error, and how it's shared among the steps is unknown.", "A random 75 early fragments were searched again, about three times as hard and from another seed. In rev-vdW-DF2 that found a state over 0.1 eV lower (3% of a mean formation energy) in 6 of them, by at most 0.8 eV. The larger ones among them had had about 50 to 65 starts on PET-MAD, where later ones have 112."], "first_starts_that_became_something_else_on_PET-MAD": {"Ru(Me-amd)2(CO)* + CO*": 3}, "adsorption_energy_eV": {"reaction": "Ru(Me-amd)2(CO)2(g) → Ru(Me-amd)2(CO)2*", "rev-vdW-DF2": -5.37, "r²SCAN+rVV10": -6.16, "optB88-vdW": -5.21, "RPBE": -1.3, "range": "4.86 eV, 108% of their mean size (0.95 eV without RPBE)", "signs": "agree"}, "formation_energy_eV": {"reaction": "Ru(solid) + 10 CH4(g) + 4 NH3(g) + 2 H2O(g) → Ru(Me-amd)2(CO)2* + 19 H2(g)", "rev-vdW-DF2": 7.77, "r²SCAN+rVV10": 8.76, "optB88-vdW": 7.47, "RPBE": 13.95, "range": "6.48 eV, 68% of their mean size (1.29 eV without RPBE)", "signs": "agree"}, "desorption": {"about": "Whole, by detailed balance with an ideal gas, assuming that every collision sticks with no barrier, on 15 sites a nm². It may react sooner. The adsorbate's atoms vibrate harmonically on a rigid slab, with imaginary modes and those under 50 cm⁻¹ raised to that, which understates the entropy of what is loosely bound.", "°C": [200, 300, 400], "rev-vdW-DF2_zero_point_change_on_adsorbing_eV": -0.02, "free_energy_of_adsorption_at_10_Pa_eV": {"rev-vdW-DF2": [-3.41, -2.99, -2.56], "r²SCAN+rVV10": [-4.2, -3.78, -3.36], "optB88-vdW": [-3.25, -2.82, -2.4]}, "log10_rate_constant_per_s": {"rev-vdW-DF2": [-32.7, -22.6, -15.6], "r²SCAN+rVV10": [-41.1, -29.6, -21.5], "optB88-vdW": [-31.0, -21.2, -14.4], "range": [10.1, 8.4, 7.1]}, "unbound_at_this_structure_or_too_weakly_bound_for_a_rate_in": ["RPBE"]}, "in_rev-vdW-DF2": {"bonded": "Ru to 4 Ru; N to 1 Ru (×3); C to 1 Ru (×2); N to 2 Ru", "bonds_to_the_slab_Å": {"Ru1–Ru(s)": [2.75, 2.8, 2.84, 2.85], "N6–Ru(s)": [2.07], "C7–Ru(s)": [2.25], "N12–Ru(s)": [2.06, 2.12], "N21–Ru(s)": [2.14], "N27–Ru(s)": [2.08], "C34–Ru(s)": [2.03]}, "own_bonds_Å": {"Ru1–N6": 2.14, "C2–N6": 1.47, "N6–C7": 1.47, "C7–C8": 1.53, "C7–N12": 1.46, "N12–C13": 1.48, "C17–N21": 1.46, "N21–C22": 1.31, "C22–C23": 1.51, "Ru1–N27": 2.17, "C22–N27": 1.41, "N27–C28": 1.49, "Ru1–C32": 1.87, "C32–O33": 1.17, "Ru1–C34": 2.0, "C34–O35": 1.21}, "bader_charge_e": -1.13, "bader_charges_e": {"Ru1": 0.66, "C2": 0.3, "N6": -0.94, "C7": 0.46, "C8": 0.01, "N12": -0.97, "C13": 0.3, "C17": 0.3, "N21": -1.1, "C22": 0.95, "C23": 0.02, "N27": -0.99, "C28": 0.28, "C32": 0.84, "O33": -1.13, "C34": 0.64, "O35": -1.12}, "work_function_eV": {"clean": 5.2, "with_it": 4.15}, "d_band_centre_of_the_bonded_atoms_when_clean_eV": -1.38, "largest_move_of_a_slab_atom_Å": 0.12, "wavenumbers_cm-1": "49 58 63 74 91 106 117 126 132 137 167 178 181 185 204 209 219 221 226 244 254 273 281 293 320 335 348 362 364 375 381 387 401 414 444 448 479 489 513 531 536 560 569 615 631 720 788 851 934 982 985 998 1004 1026 1045 1054 1065 1071 1072 1080 1089 1112 1117 1128 1166 1237 1336 1343 1346 1352 1369 1380 1384 1398 1409 1409 1414 1417 1424 1430 1434 1436 1449 1460 1527 1609 1897 2642 2747 2889 2894 2908 2929 2941 2948 2953 2979 2982 2987 3003 3012 3014 3025 3033 3090", "poses_and_their_eV_above_it_on_the_structures_mesh": [["Ru to 4 Ru; N to 1 Ru (×3); C to 1 Ru (×2); N to 2 Ru", 0.0], ["Ru to 4 Ru; N to 1 Ru (×2); C to 1 Ru (×2); N to 2 Ru (×2); C to 2 Ru; O to 1 Ru", 0.04], ["Ru to 2 Ru; N to 1 Ru (×3); N to 2 Ru; C to 1 Ru; C to 2 Ru; O to 1 Ru", 0.17]], "structure_Å": "Ru1 0.00 0.00 1.95; C2 3.03 -0.15 2.53; H3 2.81 -1.22 2.43; H4 4.08 0.05 2.16; H5 3.04 0.10 3.61; N6 2.03 0.65 1.80; C7 2.33 2.08 1.75; C8 3.21 2.62 2.87; H9 3.33 3.71 2.75; H10 4.22 2.19 2.83; H11 2.77 2.41 3.87; N12 1.09 2.84 1.57; C13 0.49 3.43 2.79; H14 1.13 4.21 3.22; H15 -0.47 3.89 2.51; H16 0.31 2.64 3.55; C17 -3.41 3.44 2.58; H18 -3.49 3.38 3.68; H19 -4.44 3.63 2.20; H20 -2.79 4.30 2.30; N21 -2.90 2.22 1.95; C22 -2.58 1.21 2.71; C23 -2.70 1.26 4.22; H24 -2.24 0.38 4.69; H25 -2.19 2.15 4.62; H26 -3.76 1.30 4.53; N27 -2.16 -0.01 2.13; C28 -2.74 -1.21 2.79; H29 -2.46 -2.09 2.19; H30 -2.33 -1.37 3.80; H31 -3.84 -1.13 2.84; C32 0.24 -0.06 3.80; O33 0.42 -0.14 4.95; C34 0.31 -1.97 1.75; O35 0.56 -2.90 2.47; Ru(s) 1.81 0.29 -0.23; Ru(s) 0.03 -1.81 -0.25; Ru(s) -0.19 2.06 0.07; Ru(s) -2.00 -0.12 0.06; Ru(s) 3.46 2.38 -0.18; Ru(s) 1.51 4.17 0.05; Ru(s) -2.83 2.37 -0.18"}, "doubts": ["Some of these results are doubtful; see the notes after them."], "notes_on_the_results": {"doubts": ["In DFT 1 of its 4 starts didn't stay whole, and the lowest of those became Ru(Me-amd)2(CO)* + CO*, so this minimum may be a high and short-lived one, whose energy is no guide to how strongly the face binds it."]}, "run_times": ["a search for a fragment's poses with the learned potential PET-MAD (131 atoms): 1,609 s on 16 vCPUs (AMD EPYC).", "relaxations with a learned potential, and not DFT (131 atoms): 78 s on one shared H100.", "rev-vdW-DF2 relaxation of a slab, 5 runs (96 to 131 atoms): 107 to 1,242 s each on 16 vCPUs (AMD EPYC, Intel Xeon).", "rev-vdW-DF2 single point on a slab, with a search for lower electronic states, 4 runs (96 to 131 atoms): 45 to 1,689 s each on 16 vCPUs (AMD EPYC, Intel Xeon).", "r²SCAN+rVV10 single point on a slab, with a search for lower electronic states, 2 runs (96 to 131 atoms): 316 to 422 s each on 16 vCPUs (AMD EPYC, Intel Xeon).", "optB88-vdW single point on a slab, with a search for lower electronic states, 2 runs (96 to 131 atoms): 58 to 71 s each on 16 vCPUs (AMD EPYC).", "RPBE single point on a slab, with a search for lower electronic states, 2 runs (96 to 131 atoms): 39 to 120 s each on 16 vCPUs (AMD EPYC, Intel Xeon).", "rev-vdW-DF2 force constants of an adsorbate by finite differences in the DFT code, 6 runs (131 atoms): 1,093 to 2,710 s each on 16 vCPUs (AMD EPYC, Intel Xeon)."]}